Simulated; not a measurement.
{"property": "binding energies and charge levels of a defect pair", "host": "germanium", "formula": "Ge", "space_group": "Fd-3m", "defect": "S on a site of Ge next to Sb on a site of Ge", "symbol": "S_Ge–Sb_Ge", "method": "The defects' values and the gaps are calculated by DFT, and not measured. The main ones are the hybrid HSE06's, with r²SCAN's beside them where those were obtained. The program is the DFT code, a plane-wave PAW code, at 420 eV, with one mean-value k-point in each supercell. In every functional the cell is held at r²SCAN's lattice, and the host's sites and the distances between them are r²SCAN's. At each charge r²SCAN relaxed many starts in the small cell (sites, bonds made or broken, spins and random moves), and the best of those in the main cell. HSE06 then relaxed the best few at the charges that might be stable, with further starts where a carrier might settle on one atom. In the main cell the lowest states' energies add r²SCAN's change from that k-point to a 2×2×2 mesh. Charged cells have Kumagai and Oba's correction (Phys. Rev. B 89, 195205), by our own code, with the static permittivity. Band edges are the perfect crystal's in the same functional, a hybrid's from a coarse mesh plus r²SCAN's change to a fine one, and they aren't shifted to the measured gap. As a check of the size, r²SCAN's lowest structures were relaxed again in the large cell. There is no spin–orbit coupling, dispersion term or vibrational energy. Each run's spin is collinear and fixed. Open shells with no net spin were tried only on dangling bonds in a covalent crystal, or where some moments had turned over by themselves. Holes on separate anions were mostly tried only with parallel spins, so their net spin is undecided.", "known_error": "Against 60 measured levels of pairs, most of them in Si and none a deep one in an oxide, this method's HSE06 missed by 0.09 eV on average and by at most 0.42, so close levels or spins may be in the wrong order, and 14 of the 60 came out metastable or at or beyond a band's edge. Against 18 measured binding energies HSE06 missed by 0.21 eV on average and by at most 0.74, nearly always binding too strongly. Other functionals' values weren't checked against measurements. Levels in wide-gap oxides and nitrides are probably less sure, since they move with the share of exact exchange. The large cell moved about 95% of r²SCAN's levels and bindings by 0.09 eV or less, though it tends to move a layered host's further. Searching 61 defects again, with three times the random moves, found a lower state in HSE06 for 5 of them, by 0.2 to 0.5 eV, and at 7 of 183 stable charges.", "definitions": "The two parts are nearest neighbours of their kinds of site, and an interstitial lies beside its partner or on an atom beside it. A binding energy is the separate parts' energy less the pair's, so it's positive where they attract. At a fixed charge the parts share it in the cheapest way that their counted states allow, which may leave a hole (h⁺) or an electron (e⁻) to the crystal. At a given Fermi level each has its own stable charge, and electrons come and go at that level. A neutral defect is the lowest of its neutral state and its charged ones with their carriers given to the crystal, at the band's edge or self-trapped. Each charge has the lowest sites, shape and spin that were found for it, so a level may join states on unlike sites. Levels are thermodynamic. Stable charges, structures and unlabelled values are HSE06's. A level at or just beyond an edge is of a localised state, and may lie inside the real gap, above all where HSE06's is too narrow. Another functional's values are for the same charges, from its own valence band, and may lie outside its own gap. They're left out where no such state was obtained in it, or its lowest isn't counted. A state isn't counted if a carrier has over 30% of its weight spread on the far half of the atoms, so shallow, hydrogen-like levels are missing, and such a donor or acceptor shows as charged across the gap. Nor is one in which the host breaks down at an extreme charge, by joining its anions with more holes than the parts bring or by further atoms leaving their sites, though most that have a milder charge's shape do count, as do most pairs with v_O at +2. Such states weren't searched in full. A state's energy is its cell's less the perfect cell's, with its electrons exchanged at the valence band's top and no reservoir for its atoms. Its nearest atoms are in Å from its middle. An atom's moment is the spin in its share of the cell, which can be a neighbour's dangling bond's. A small v is a vacancy.", "notes_with_values_in_HSE06_unless_they_name_another_method": ["Some of these results are doubtful; see the notes after them."], "band_gap_eV": {"HSE06": 0.75, "r2SCAN": 0.35}, "binding_energies": {"at_fixed_charge": [{"reaction": "S_Ge(0) + Sb_Ge(+1) → S_Ge–Sb_Ge(+1)", "binding_eV": {"HSE06": 0.92, "r2SCAN": 0.84, "r2SCAN_in_the_large_cell": 1.01}}], "by_fermi_level_in_HSE06": [{"fermi_level": "the valence band's top", "reaction": "S_Ge(+2) + Sb_Ge(+1) + 2 e⁻ → S_Ge–Sb_Ge(+1)", "binding_eV": {"HSE06": 0.18}}, {"fermi_level": "mid-gap", "reaction": "S_Ge(+1) + Sb_Ge(+1) + e⁻ → S_Ge–Sb_Ge(+1)", "binding_eV": {"HSE06": 0.84}}, {"fermi_level": "the conduction band's bottom", "reaction": "S_Ge(0) + Sb_Ge(+1) → S_Ge–Sb_Ge(+1)", "binding_eV": {"HSE06": 0.92}}], "between_neutral_defects_in_HSE06": {"binding_eV": {"HSE06": 0.92}, "with_their_carriers_in_the_crystal": ["S_Ge–Sb_Ge(+1)", "Sb_Ge(+1)"]}}, "stable_charges_in_HSE06": [1], "charge_transition_levels": [], "levels_at_or_just_beyond_an_edge_in_HSE06": [{"transition": "(+1/-1)", "above_valence_band_eV": {"HSE06": 0.75, "r2SCAN": 0.54, "r2SCAN_in_the_large_cell": 0.54}, "below_conduction_band_in_HSE06_eV": 0.0}], "parts_alone": {"S_Ge": {"stable_charges_in_HSE06": [2, 1, 0], "charge_transition_levels": [{"transition": "(+2/+1)", "above_valence_band_eV": {"HSE06": 0.29, "r2SCAN": 0.04, "r2SCAN_in_the_large_cell": 0.1}, "below_conduction_band_in_HSE06_eV": 0.46}, {"transition": "(+1/0)", "above_valence_band_eV": {"HSE06": 0.45, "r2SCAN": 0.27, "r2SCAN_in_the_large_cell": 0.4}, "below_conduction_band_in_HSE06_eV": 0.3}]}, "Sb_Ge": {"stable_charges_in_HSE06": [1], "charge_transition_levels": []}}, "states": [{"method": "HSE06, with r²SCAN's change to the finer mesh in its energy", "charge": 1, "stable_for_fermi_levels_eV": [0.0, 0.75], "net_spin_μB": 0, "structure": "One S lies between the sites, with 3 Ge at 2.39 Å. One Sb lies on a 4-fold site of Ge, with 3 Ge at 2.61 to 2.62 Å and 1 S at 3.33 Å. A 4-fold site of Ge is empty, 1.08 Å from the S and 2.24 Å from the Sb. Those two atoms are 3.33 Å apart.", "energy_eV": {"HSE06": 1201.505}, "of_which_Kumagai_Oba_correction_eV": 0.079, "nearest_atoms": ["S 0.85 -0.85 -0.85", "Sb -1.07 1.07 1.07", "Ge 1.74 1.18 -1.74", "Ge -1.18 -1.74 -1.74", "Ge 1.74 -1.75 1.18", "Ge 0.20 2.69 2.69", "Ge -2.69 2.69 -0.20", "Ge -2.69 -0.20 2.69", "Ge 3.14 -3.14 -0.26", "Ge 0.26 -3.14 -3.14", "Ge 3.14 -0.25 -3.14"], "next_state_found": {"method": "HSE06", "higher_by_eV": {"HSE06": 0.84}, "net_spin_μB": 2, "structure": "One Sb lies on a 4-fold site of Ge, with 3 Ge at 2.62 Å and 1 S at 2.97 Å. One S lies 0.51 Å from a 4-fold site of Ge, with 3 Ge at 2.43 to 2.44 Å and 1 Sb at 2.97 Å. Those two atoms are 2.97 Å apart. Its largest moments, in μB, are 0.41 on Sb, 0.28 on S, 0.13 on Ge, 0.13 on Ge and 0.12 on Ge."}}, {"method": "HSE06, with r²SCAN's change to the finer mesh in its energy", "charge": 0, "stable_for_fermi_levels_eV": null, "net_spin_μB": 1, "structure": "One S lies between the sites, with 3 Ge at 2.30 to 2.65 Å. One Sb lies 0.31 Å from a 4-fold site of Ge, with 3 Ge at 2.62 to 2.65 Å and 1 S at 3.33 Å. A 4-fold site of Ge is empty, 1.20 Å from the S and 2.15 Å from the Sb. Those two atoms are 3.33 Å apart. Its largest moments, in μB, are 0.34 on Ge and 0.13 on S.", "energy_eV": {"HSE06": 1202.259}, "of_which_Kumagai_Oba_correction_eV": 0}, {"method": "HSE06, with r²SCAN's change to the finer mesh in its energy", "charge": -1, "stable_for_fermi_levels_eV": null, "net_spin_μB": 0, "structure": "One S lies between the sites, with 3 Ge at 2.26 to 2.80 Å. One Sb lies 0.46 Å from a 4-fold site of Ge, with 4 Ge at 2.64 to 3.25 Å and 1 S at 3.34 Å. A 4-fold site of Ge is empty, 1.38 Å from the S and 2.01 Å from the Sb. Those two atoms are 3.34 Å apart.", "energy_eV": {"HSE06": 1203.004}, "of_which_Kumagai_Oba_correction_eV": 0.054}], "search": {"charges_tried": [-3, -2, -1, 0, 1, 2, 3, 4, 5], "r2SCAN_relaxations_in_the_small_cell": 481, "r2SCAN_relaxations_in_the_main_cell": 37, "HSE06_relaxations": 11}, "host_crystal": {"lattice": "relaxed in r²SCAN", "primitive_cell_Å": ["0.0000 2.8377 -2.8377", "-2.8373 -2.8377 0.0000", "0.0000 2.8377 2.8377"], "atoms_Å": ["Ge -2.1280 0.7094 -2.1283", "Ge -0.7093 2.1283 2.1283"], "static_permittivity_in_r2SCAN_xx_yy_zz": [17.6, 17.6, 17.6], "supercells": {"small": {"atoms": 64, "nearest_image_Å": 11.3}, "main": {"atoms": 216, "nearest_image_Å": 17.0, "matrix": [[3, 6, 3], [3, 0, 3], [3, 0, -3]], "k_point": [0.23, -0.23, -0.25]}, "large": {"atoms": 440, "nearest_image_Å": 23.7}}}, "notes_on_the_results": {"notes_with_values_in_HSE06_unless_they_name_another_method": ["S_Ge–Sb_Ge(0) has a state whose carrier is too diffuse for this cell (37% of it is on the far half of the atoms), which isn't counted. As the cell gives it, it would be stable by up to 0.13 eV, so a level near that band may be missing."]}, "run_times": ["search of many r²SCAN relaxations, four at a time, in the small cell, 13 runs (64 atoms): 851 to 3,657 s each on 16 vCPUs (AMD EPYC, Intel Xeon).", "r²SCAN relaxation, in the main cell: 79 s on 32 vCPUs (AMD EPYC).", "r²SCAN relaxation, in the main cell, 37 runs: 6 to 20 s each on one H100.", "HSE06 band edges, in the primitive cell (2 atoms): 10 s on 32 vCPUs (AMD EPYC).", "r²SCAN band edges, in the primitive cell, 2 runs (2 atoms): 6 to 20 s each on 32 vCPUs (AMD EPYC).", "HSE06 relaxation, in the main cell, 12 runs: 16 to 60 s each on one H100.", "r²SCAN single point, in the main cell on 2×2×2 k-points: 239 s on 32 vCPUs (AMD EPYC).", "r²SCAN single point, in the main cell on 2×2×2 k-points, 12 runs: 11 to 21 s each on one H100.", "r²SCAN single point, in the main cell, 5 runs: 5 to 7 s each on one H100.", "r²SCAN relaxation, in the large cell, 4 runs: 14 to 58 s each on one H100."]}